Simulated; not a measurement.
{"formula": "SrIn", "space_group": "I4/mmm", "property": "Bader charges", "method": {"name": "r²SCAN, with Bader's analysis of the density", "program": "our DFT code", "known_error": "In our tests on over 100 crystals, our DFT code's and VASP's mean charges of an element differed by 0.01 e in the median, and by about 0.3 e at most, in perchlorates, where our DFT code's match a calculation with all the electrons."}, "notes": ["A Bader charge is not an oxidation state: in a salt it's usually smaller, and in an alloy it also counts how the atoms share the space.", "Our own script averages the atoms' charges, and gives any maximum of the density on a bond between two like atoms of a non-metal or metalloid to those atoms.", "Electrons between the atoms, as in an electride, count as an atom's unless the density has a maximum there."], "structure": {"cell": {"a": 7.702, "c": 8.898}, "sites": [["Sr", "4d", 0, 0.5, 0.25], ["Sr", "4e", 0, 0, 0.2012], ["In", "8h", 0.2925, 0.2925, 0]], "relaxed_in": "r²SCAN", "starting_structure": "a calculated one from the Alexandria database"}, "values": {"mean_charges_e": {"Sr": 1.27, "In": -1.27}, "mean_basin_volumes_Å3": {"Sr": 22.3, "In": 43.7}}, "ground_state": {"method": "r²SCAN", "program": "our DFT code", "energy_above_hull_meV_per_atom": 0, "magnetic_order": "none"}, "run_times": {"this_property": ["Our DFT code, r²SCAN single point with Bader charges (8 atoms, 7×7×7 k-mesh): 17 s on 4 vCPUs (AMD EPYC)."]}}